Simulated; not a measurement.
{"formula": "Nd3Ga3Ge2O10S3", "space_group": "P-62c", "property": "an insulator's optical gap, which is its quasiparticle gap less the exciton's binding", "method": {"name": "G₀W₀ with the Bethe–Salpeter equation, starting from the crystal as relaxed in r²SCAN", "program": "dft", "as_run": ["Optical gap by G₀W₀ and the Bethe–Salpeter equation, in the DFT code, from r²SCAN's states on its structure from r²SCAN. Spin–orbit coupling, phonons and the ions' screening are left out."], "by_quantity": ["optical gap: G₀W₀ and the Bethe–Salpeter equation, for the lowest exciton, which may be dark or indirect"], "in_general": "The lowest singlet exciton's binding energy is taken off G₀W₀'s gap from r²SCAN, which copper can make 1 eV too low. Spin–orbit coupling, phonons and the ions' screening are left out. The result missed 45 measured optical gaps above 3 eV by 0.4 eV on average, against HSE06's 0.8. It was 0.3 eV too high in d⁰ and f⁰ oxides under 5 eV, probably partly because our basis is incomplete, and averaged 0.3 too low above 5 eV. The DFT code calculates the quasiparticle levels and solves the equation. Our own scripts extrapolate both in k-points and basis, subtract the binding from the gap, and use the Wannier–Mott formula for an exciton that is too wide.", "caveats": ["No parameter was fitted to measurement, but r²SCAN is G₀W₀'s usual start here because it came nearest to measured gaps in tests, which may have included this crystal.", "The starting structure is from Yan et al., Dalton Transactions, 2025, doi:10.1039/d5dt01100k, with one misprinted coordinate corrected.", "Our PAW files hold the 4f electrons of Nd in the core, as those of a trivalent ion, so its 4f moments and levels are left out unless a method treats that shell by name."]}, "notes": ["Optical gap by G₀W₀ and the Bethe–Salpeter equation, in the DFT code, from r²SCAN's states on its structure from r²SCAN. Spin–orbit coupling, phonons and the ions' screening are left out.", "The 4f electrons of Nd are held in the core, so this is the gap between the other bands, and any 4f level inside it is missed. There is no harder PAW file with that core, so every run has the usual one for Nd."], "structure": {"cell": {"a": 10.06, "c": 7.357}, "sites": [["Nd", "6h", 0.0305, 0.3857, 0.25], ["Ga", "6g", 0.8096, 0, 0], ["Ge", "4f", "1/3", "2/3", 0.0065], ["O", "2c", "1/3", "2/3", 0.25], ["O", "6g", 0.1778, 0, 0], ["O", "12i", 0.159, 0.5034, 0.5371], ["S", "6h", 0.0203, 0.6917, 0.25]], "relaxed_in": "r²SCAN", "starting_structure": "a measured one, from a paper's table"}, "values": {"optical_gap_by_G₀W₀_and_the_Bethe–Salpeter_equation_in_eV": 5.01, "energy_of_the_lowest_direct_exciton_by_G₀W₀_and_the_Bethe–Salpeter_equation_in_eV": null, "excess_of_the_least_direct_gap_over_the_band_gap_by_G₀W₀_before_the_exciton_in_eV": null, "binding_energy_of_the_exciton_that_the_optical_gap_counts_in_eV": 0.31, "band_gap_by_G₀W₀_before_the_exciton_in_eV": 5.32, "is_found_to_have_a_dark_or_weak_lowest_exciton_with_no_bright_line_within_0.4_eV_(counted_as_no_if_its_brightness_isn't_calculated)": false}, "notes_on_the_results": {"notes": ["Band gap by G₀W₀: 5.32 eV. Whether it is direct is left open, since the calculated cell is nearly 2 copies of a smaller one, whose bands it folds together.", "On r²SCAN's bands, all moved by one shift, the equation binds the lowest singlet exciton by 0.33 eV below the least direct gap, with an electronic permittivity of 3.85 in the random-phase approximation, after numerical corrections to the 0.40 and 0.36 eV that meshes of 27 and 45 k-points give. On G₀W₀'s own levels, by a run on a coarse mesh, that becomes 0.31 eV.", "Whether the lowest singlet is bright is left open, since a folded gap's would be dark.", "Optical gap: 5.01 eV, with a numerical error of about 0.06 eV."], "on_the_method": {"uncertainty_of_the_calculation": {"optical gap": "0.06 eV"}}}, "run_times": {"this_calculation": ["G₀W₀@r²SCAN quasiparticle energies with their ground state, 4 runs (42 atoms): from 49 s (2 k-points, 1,778 bands, 105 eV screening cutoff) to 4.2 min (6 k-points, 1,642 bands, 100 eV screening cutoff) on 16 vCPUs, summing to 11 min.", "G₀W₀@r²SCAN quasiparticle energies with their ground state (42 atoms, 2 k-points, 1,642 bands, 100 eV screening cutoff): 64 s on 4 vCPUs (AMD EPYC).", "G₀W₀@r²SCAN quasiparticle energies with their ground state (42 atoms, 2 k-points, 6,341 bands, 260 eV screening cutoff): 6.8 min on 60 vCPUs (AMD EPYC).", "r²SCAN single point with band energies, 3 runs (42 atoms): from 17 s (80 k-points, bands at 9 k-points) to 52 s (80 k-points, bands at 53 k-points) on 16 vCPUs, summing to 96 s.", "r²SCAN DFPT permittivity and Born charges with their ground state (42 atoms, 36 k-points, 6×6×6 k-mesh for the field's response in a reduced basis): 8.5 min on 16 vCPUs (AMD EPYC).", "BSE@r²SCAN singlet and triplet excitons with their ground state and RPA screening, 4 runs (42 atoms, 29 valence and 7 conduction bands, 518 empty bands in the screening, 50 eV screening cutoff): from 93 s (12 k-points) to 7.0 min (45 k-points) on 16 vCPUs, summing to 22 min.", "BSE@r²SCAN singlet and triplet excitons with their ground state and RPA screening (42 atoms, 12 k-points, 78 valence and 43 conduction bands, 1,690 empty bands in the screening, 110 eV screening cutoff): 12 min on 32 vCPUs (AMD EPYC).", "BSE@G₀W₀@r²SCAN singlet exciton with its quasiparticle energies and ground state (42 atoms, 3×3×3 k-mesh, 29 valence and 7 conduction bands, 1,464 empty bands in the screening, 100 eV screening cutoff): 49 min on 16 vCPUs (AMD EPYC).", "Together these used 38 vCPU-hours."]}}